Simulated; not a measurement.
{"formula": "Ca3Ag7Al2", "space_group": "R-3m", "property": "plasma frequency and Fermi velocity", "method": {"name": "r²SCAN", "program": "The DFT code and BoltzTraP2 26.3.1", "known_error": "In our tests on 28 metals, its plasma frequencies missed the measured ones by 13% in the median and were mostly too high, most of all in the magnets Fe and FeSn, at 1.7 and 2.6 times the measured."}, "notes": ["BoltzTraP2 interpolated the bands from 1794 irreducible k-points. The sums over the Fermi surface are at 300 K, without spin–orbit coupling. The plasma frequency is Drude's, unscreened. All electrons are taken to have one mean free path λ, which isn't calculated. Correlations that make electrons heavier are left out."], "values": {"plasma_frequency_eV": 4.27, "rms_fermi_velocity_1e5_m_per_s": 6.07, "resistivity_times_mean_free_path_1e-16_ohm_m2": 18.0, "lowest_plasma_frequency_eV": 3.93, "highest_plasma_frequency_eV": 4.87, "resistivity_times_mean_free_path_along_best_axis_1e-16_ohm_m2": 14.5, "resistivity_times_mean_free_path_along_worst_axis_1e-16_ohm_m2": 20.6}, "structure": {"cell": {"a": 5.694, "c": 26.641}, "sites": [["Ca", "3a", 0, 0, 0], ["Ca", "6c", 0, 0, 0.1415], ["Ag", "3b", 0, 0, 0.5], ["Ag", "18h", 0.1657, 0.8343, 0.2536], ["Al", "6c", 0, 0, 0.333]], "relaxed_in": "r²SCAN", "starting_structure": "a calculated one from the Alexandria database"}, "ground_state": {"method": "r²SCAN", "program": "dft", "energy_above_hull_meV_per_atom": 28, "magnetic_order": "none"}, "notes_on_the_results": {"notes": ["The plasma frequency is 3.93 eV in the ab plane and 4.87 along c, with a root mean square of 4.27. On their own k-mesh, these sums have 0.39 states per eV and atom at the Fermi level.", "The resistivity times λ is 20.6 × 10⁻¹⁶ Ω m² in the ab plane and 14.5 along c, with a harmonic mean of 18.0."]}, "run_times": {"this_property": ["r²SCAN single point with band energies (12 atoms, 196 k-points, bands at 40 k-points): 21 s on 4 vCPUs (AMD EPYC).", "r²SCAN single point with band energies, 9 runs (12 atoms, 196 k-points): from 15 s (bands at 98 k-points) to 41 s (bands at 897 k-points) on 16 vCPUs (AMD EPYC), summing to 3.8 min.", "BoltzTraP2, band interpolation and Boltzmann transport, 5 runs (12 atoms, 7 bands): from 7 s (40 irreducible k-points) to 30 s (1,794 irreducible k-points) on 4 vCPUs (AMD EPYC), summing to 63 s.", "Together these used 67 vCPU-minutes."]}}